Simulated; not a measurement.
{"material": "amorphous SiO₂/largely crystalline HfO₂ with an oxide layer of 50% Be and 50% La, at 3.6×10¹⁴ cations/cm²", "family": "thinner and thicker dipole layers between amorphous silica and largely crystalline hafnia", "design": {"dopant": "La", "codopant": "Be", "share": 50, "cations": 4}, "added_cations_1e14_per_cm2": {"Be": 1.81, "La": 1.81}, "method": "Learned potentials made this structure. NEP89 quenched the two films, and PET-MAD relaxed them, and then, with every mass set to 25 u, melted the middle of the stack at 5000 K, held it at 3200 K for 4.5 ps, cooled it to 1400 K in 9 ps and then to 100 K, and relaxed it. r²SCAN at 500 eV (PAW, Γ point, dipole correction) then relaxed it for up to 12 steps, towards 0.12 eV/Å. Atoms tagged 0 stayed where the potentials put them, and those tagged 2 moved as one body. The undoped stacks' and crystalline oxides' values were calculated beforehand in the DFT code, with the same PAW files. A threshold shift is the vacuum step of a blank, which is the same stack with a layer of HfO₂, less this stack's. The blank's layer has as many cations as this one. What HSE06 adds to the blank is taken from a blank with eight. No cell was tested for whether bonds still join the silica to the hafnia.", "check_against_measurements": "At this dose the method failed its check. With La, Al and Y, mean shifts from the blank were 0.165 V off, where predicting no shift gives 0.166, though the three came out in the measured order. From the stack with no layer, which wasn't the check's zero, they were 0.05 V off. The measured values were interpolated or scaled from other doses, and the other elements and quantities are unchecked at this one. No measured shift was compared for Be. Measured with La alone, in other stacks: −55 mV for each 10¹⁴/cm² (Suarez-Segovia et al., IEEE Electron Device Letters), and −0.35 V from a cap of unknown dose (Sato et al., VLSI Symposium 2008).", "limits": "There is no silicon channel, gate metal or fixed charge, and the layer was put at the interface by hand. The potentials have no explicit long-range electrostatics. PET-MAD's energies favour large dipoles more than r²SCAN's do, so it probably exaggerates differences between layers. The slab's free faces can set its gap. The melt's height is fixed by an assumed volume for each oxide, which the added thickness mostly repeats.", "note": "This is one small glass. Its step scatters from glass to glass by 0.6 to 1.2 V, depending on the layer, so only the mean of many is a prediction. A state's shares are as the DFT code divides it among the atoms, and another division would give other shares.", "zero_of_the_shifts": "The blank only adds HfO₂ to HfO₂, which should shift nothing, yet its vacuum step lies 0.21 ± 0.05 V from that of the stack with no layer, for an unknown cause. So the zero of these shifts is unsure by about that much, and those from the blank were mostly more negative than the measured ones.", "threshold_shift_of_all_cells_V": {"mean": -0.301, "standard_error": 0.077, "cells": 127, "mean_from_the_stack_with_no_layer": -0.089}, "r2SCAN": {"vacuum_step_hafnia_less_silica_eV": -1.339, "slab_gap_eV": 4.255, "highest_filled_state_shares": {"O": 0.96, "Si": 0.0, "Hf": 0.04, "La": 0.0, "Be": 0.0}, "lowest_empty_state_shares": {"O": 0.38, "Si": 0.0, "Hf": 0.57, "La": 0.04, "Be": 0.0}, "threshold_shift_V": -1.136, "largest_force_left_eV_per_angstrom": 0.055, "dopants": {"Be": {"effective_coordination_number": 2.8, "oxygen_bond_angstrom": 1.576, "share_of_its_oxygens_on_Si": 0.83, "share_of_its_oxygens_on_Hf": 0.17}, "La": {"effective_coordination_number": 5.68, "oxygen_bond_angstrom": 2.422, "share_of_its_oxygens_on_Si": 0.5, "share_of_its_oxygens_on_Hf": 0.67}}, "Si_O_Si_bridges": 41, "oxygens_on_one_Si": 14, "O_O_bonds": 0}, "structure_from_the_learned_potentials": {"cell_angstrom": [10.5, 10.5, 28.0], "elements": "O O O O O O Si Si Si O O O Si O Si Si Si Si O O O O O Si O O O Si O O Si O O O Si O O O Si O O Si O O O O O Si Si O Si O O O O O Si O O Si O Si O Si Si Si O O Si O O O O Hf Hf O Hf Hf O O Hf O O O Hf O O O O O O O Hf O Hf O O O O O Hf Hf O O O Hf Hf Hf O Hf O Hf O O O Hf O Hf O O O O O Hf O O O O O Hf O O Hf O Hf O O O Hf O O Hf Hf O La O Be O Be O O La O", "tags": "110011000000110100011000011101011011011011000001000010111000010101010111122221121222212121222121212221222112111121121212212111122212111111112212111111111", "positions_angstrom": [[10.048, 5.885, 10.265], [2.384, 5.984, 10.76], [2.245, 6.961, 6.19], [9.739, 0.756, 5.403], [0.78, 1.193, 11.366], [7.364, 4.263, 16.885], [4.377, 3.445, 6.971], [8.325, 4.834, 6.752], [2.793, 5.748, 7.118], [3.972, 4.904, 6.339], [1.731, 2.239, 9.042], [9.006, 8.667, 5.731], [4.685, 9.249, 11.336], [0.417, 3.67, 14.39], [6.05, 4.673, 8.98], [9.59, 8.801, 13.07], [5.438, 9.182, 6.808], [8.047, 7.608, 6.528], [8.058, 1.578, 7.174], [1.093, 3.815, 11.054], [4.078, 7.911, 10.679], [2.16, 9.079, 7.941], [0.265, 2.458, 6.98], [9.608, 6.411, 8.763], [4.755, 3.789, 8.532], [7.397, 1.231, 10.614], [1.506, 6.097, 14.976], [0.199, 10.203, 11.425], [3.973, 8.956, 6.132], [8.088, 3.032, 12.337], [6.451, 1.424, 7.052], [0.655, 9.048, 12.517], [6.949, 0.775, 13.197], [10.213, 9.863, 7.61], [8.015, 2.713, 10.707], [9.538, 2.634, 10.031], [1.187, 9.284, 5.533], [5.283, 5.791, 9.915], [5.535, 0.244, 17.892], [9.506, 5.06, 7.864], [7.11, 3.863, 9.961], [0.877, 5.417, 11.16], [5.422, 9.258, 8.451], [1.712, 4.614, 7.59], [3.032, 2.526, 6.858], [6.487, 8.022, 6.401], [5.645, 2.652, 6.34], [3.763, 6.494, 9.986], [9.346, 2.083, 6.314], [3.34, 6.514, 8.431], [2.411, 8.58, 6.405], [6.914, 4.845, 7.599], [4.462, 9.312, 12.882], [8.411, 7.38, 8.137], [0.428, 9.533, 10.011], [9.113, 10.102, 12.047], [0.646, 2.466, 10.321], [0.404, 7.352, 8.534], [8.251, 6.157, 5.815], [1.647, 2.975, 7.612], [6.047, 0.08, 6.248], [0.28, 5.249, 14.237], [5.942, 1.275, 8.585], [7.586, 2.211, 13.677], [10.173, 9.781, 5.99], [5.652, 10.491, 9.531], [8.738, 3.546, 5.83], [6.335, 9.576, 10.879], [0.667, 8.96, 8.554], [6.35, 2.961, 14.504], [0.433, 5.763, 12.679], [4.258, 0.064, 10.408], [2.478, 9.886, 15.224], [2.082, 4.47, 21.064], [9.079, 4.464, 21.07], [0.33, 0.328, 20.773], [0.336, 7.053, 22.166], [7.342, 7.873, 18.561], [2.947, 7.518, 16.557], [7.334, 5.579, 20.786], [2.209, 0.456, 17.047], [7.334, 0.33, 20.779], [5.585, 5.909, 22.597], [0.315, 3.05, 20.582], [3.832, 1.8, 22.165], [0.296, 6.941, 16.953], [2.08, 0.66, 22.583], [4.182, 9.943, 17.356], [5.579, 3.098, 22.55], [2.084, 9.482, 18.885], [2.091, 8.353, 22.529], [3.85, 8.302, 20.577], [0.327, 1.801, 22.165], [9.344, 5.755, 14.964], [3.84, 7.055, 22.165], [8.912, 1.762, 18.141], [9.086, 8.35, 22.543], [7.896, 7.165, 16.711], [2.086, 5.913, 22.589], [2.074, 3.1, 22.532], [5.586, 9.715, 21.061], [0.304, 8.204, 18.538], [9.082, 0.655, 22.59], [3.835, 0.33, 20.771], [5.59, 8.351, 22.54], [7.282, 2.974, 18.534], [3.735, 8.067, 18.408], [5.585, 4.464, 21.073], [6.14, 5.957, 14.673], [3.793, 3.046, 18.361], [2.178, 4.257, 18.818], [7.682, 7.21, 14.668], [5.577, 0.655, 22.588], [5.559, 4.098, 18.939], [9.0, 4.174, 18.913], [7.33, 1.801, 22.172], [5.486, 1.645, 18.703], [9.081, 9.714, 21.063], [1.941, 1.733, 18.63], [9.089, 5.908, 22.594], [3.84, 3.051, 20.584], [0.566, 9.462, 16.905], [3.838, 5.577, 20.78], [1.369, 8.266, 15.428], [6.9, 8.957, 14.973], [5.49, 7.122, 18.376], [9.083, 6.775, 18.873], [9.073, 3.098, 22.548], [7.328, 3.048, 20.587], [2.084, 9.719, 21.057], [9.0, 9.341, 18.735], [0.332, 5.576, 20.78], [5.74, 4.425, 15.719], [0.466, 1.677, 16.39], [0.227, 2.779, 18.332], [0.336, 4.373, 17.073], [2.11, 6.861, 18.784], [6.015, 9.584, 18.93], [2.067, 5.622, 17.137], [9.852, 8.856, 14.678], [0.33, 8.301, 20.58], [7.338, 7.055, 22.172], [9.162, 5.57, 17.231], [7.34, 8.299, 20.582], [8.898, 0.067, 16.389], [3.913, 4.574, 16.731], [10.323, 2.503, 15.116], [8.535, 7.639, 12.853], [7.374, 0.174, 11.747], [8.855, 1.934, 14.72], [6.567, 0.544, 16.699], [5.107, 10.337, 14.733], [3.648, 1.859, 16.697]]}, "structure_after_r2SCAN": {"cell_angstrom": [10.5, 10.5, 28.0], "elements": "O O O O O O Si Si Si O O O Si O Si Si Si Si O O O O O Si O O O Si O O Si O O O Si O O O Si O O Si O O O O O Si Si O Si O O O O O Si O O Si O Si O Si Si Si O O Si O O O O Hf Hf O Hf Hf O O Hf O O O Hf O O O O O O O Hf O Hf O O O O O Hf Hf O O O Hf Hf Hf O Hf O Hf O O O Hf O Hf O O O O O Hf O O O O O Hf O O Hf O Hf O O O Hf O O Hf Hf O La O Be O Be O O La O", "tags": "110011000000110100011000011101011011011011000001000010111000010101010111122221121222212121222121212221222112111121121212212111122212111111112212111111111", "positions_angstrom": [[10.064, 5.874, 10.244], [2.422, 6.057, 10.739], [2.245, 6.961, 6.19], [9.739, 0.756, 5.403], [0.833, 1.276, 11.358], [7.495, 4.599, 16.711], [4.377, 3.445, 6.971], [8.325, 4.834, 6.752], [2.793, 5.748, 7.118], [3.972, 4.904, 6.339], [1.731, 2.239, 9.042], [9.006, 8.667, 5.731], [4.479, 9.396, 11.28], [0.602, 3.902, 14.274], [6.05, 4.673, 8.98], [9.646, 8.93, 13.027], [5.438, 9.182, 6.808], [8.047, 7.608, 6.528], [8.058, 1.578, 7.174], [1.205, 3.883, 11.069], [4.134, 7.95, 10.675], [2.16, 9.079, 7.941], [0.265, 2.458, 6.98], [9.608, 6.411, 8.763], [4.755, 3.789, 8.532], [7.597, 1.356, 10.575], [1.613, 6.371, 14.836], [0.284, 10.278, 11.405], [3.973, 8.956, 6.132], [8.173, 3.231, 12.295], [6.451, 1.424, 7.052], [0.751, 9.166, 12.552], [7.088, 0.938, 13.139], [10.213, 9.863, 7.61], [8.124, 2.846, 10.682], [9.635, 2.819, 9.999], [1.187, 9.284, 5.533], [5.293, 5.811, 9.895], [5.729, 0.474, 17.646], [9.506, 5.06, 7.864], [7.141, 3.932, 9.951], [0.927, 5.481, 11.119], [5.422, 9.258, 8.451], [1.712, 4.614, 7.59], [3.032, 2.526, 6.858], [6.487, 8.022, 6.401], [5.645, 2.652, 6.34], [3.797, 6.54, 9.973], [9.346, 2.083, 6.314], [3.34, 6.514, 8.431], [2.411, 8.58, 6.405], [6.914, 4.845, 7.599], [4.076, 9.615, 12.763], [8.411, 7.38, 8.137], [0.51, 9.554, 10.016], [9.198, 10.181, 11.979], [0.708, 2.554, 10.329], [0.404, 7.352, 8.534], [8.251, 6.157, 5.815], [1.647, 2.975, 7.612], [6.047, 0.08, 6.248], [0.393, 5.474, 14.148], [5.942, 1.275, 8.585], [7.713, 2.377, 13.616], [10.173, 9.781, 5.99], [5.479, 10.519, 9.462], [8.738, 3.546, 5.83], [6.146, 9.856, 10.904], [0.667, 8.96, 8.554], [6.461, 3.04, 14.479], [0.496, 5.948, 12.593], [4.016, 0.069, 10.194], [2.553, 10.238, 15.08], [2.234, 4.804, 20.895], [9.231, 4.798, 20.901], [0.482, 0.662, 20.603], [0.487, 7.387, 21.996], [7.477, 8.238, 18.362], [3.059, 7.851, 16.371], [7.485, 5.913, 20.616], [2.349, 0.777, 16.91], [7.485, 0.664, 20.61], [5.736, 6.244, 22.427], [0.466, 3.384, 20.412], [3.983, 2.134, 21.996], [0.418, 7.266, 16.778], [2.232, 0.994, 22.413], [4.308, 10.267, 17.176], [5.731, 3.432, 22.38], [2.237, 9.812, 18.725], [2.242, 8.687, 22.359], [4.001, 8.636, 20.407], [0.478, 2.136, 21.995], [9.458, 5.944, 14.862], [3.992, 7.389, 21.995], [9.051, 2.122, 18.003], [9.238, 8.685, 22.373], [7.979, 7.528, 16.486], [2.238, 6.248, 22.419], [2.226, 3.434, 22.362], [5.737, 10.049, 20.891], [0.443, 8.502, 18.374], [9.234, 0.989, 22.421], [3.986, 0.664, 20.601], [5.742, 8.686, 22.371], [7.457, 3.362, 18.38], [3.859, 8.398, 18.238], [5.737, 4.798, 20.904], [6.215, 5.974, 14.436], [3.918, 3.367, 18.18], [2.301, 4.575, 18.652], [7.64, 7.352, 14.469], [5.728, 0.989, 22.418], [5.693, 4.41, 18.779], [9.167, 4.541, 18.748], [7.481, 2.135, 22.003], [5.768, 1.986, 18.233], [9.233, 10.048, 20.894], [2.103, 2.066, 18.491], [9.24, 6.242, 22.425], [3.991, 3.385, 20.414], [0.732, 9.76, 16.759], [3.989, 5.911, 20.611], [1.488, 8.577, 15.24], [6.541, 8.886, 14.41], [5.63, 7.484, 18.195], [9.19, 7.136, 18.673], [9.224, 3.432, 22.378], [7.479, 3.382, 20.418], [2.235, 10.053, 20.887], [9.162, 9.695, 18.578], [0.483, 5.91, 20.61], [5.831, 4.56, 15.594], [0.613, 1.992, 16.284], [0.393, 3.139, 18.191], [0.472, 4.704, 16.911], [2.25, 7.184, 18.609], [6.11, 9.924, 18.813], [2.2, 5.939, 16.954], [9.835, 9.089, 14.627], [0.481, 8.635, 20.41], [7.489, 7.389, 22.002], [9.288, 5.915, 17.026], [7.491, 8.634, 20.412], [9.149, 0.399, 16.326], [4.011, 4.871, 16.597], [10.474, 2.763, 14.992], [8.671, 7.72, 12.751], [7.375, 0.355, 11.681], [9.016, 2.178, 14.615], [6.778, 0.359, 16.446], [5.097, 10.567, 14.523], [3.76, 2.191, 16.51]]}, "run_times": ["melt and quench of 2 cells with the learned potential PET-MAD, 64 runs (153 atoms): 1,815 to 4,744 s each on 4 vCPUs (AMD EPYC, Intel Xeon).", "r²SCAN relaxation, 127 runs (153 atoms): 96 to 649 s each on 16 vCPUs (AMD EPYC, Intel Xeon).", "HSE06 single point, 4 runs (153 atoms): 370 to 755 s each on 16 vCPUs (AMD EPYC, Intel Xeon)."]}